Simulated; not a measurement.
{"formula": "Nb2NiSe2S4", "space_group": "C2/m", "property": "plasma frequency and Fermi velocity", "method": {"name": "r²SCAN+rVV10", "program": "The DFT code and BoltzTraP2 26.3.1", "known_error": "In our tests on 28 metals, its plasma frequencies missed the measured ones by 13% in the median and were mostly too high, most of all in the magnets Fe and FeSn, at 1.7 and 2.6 times the measured."}, "notes": ["BoltzTraP2 interpolated the bands from 908 irreducible k-points. The sums over the Fermi surface are at 300 K, without spin–orbit coupling. The plasma frequency is Drude's, unscreened. All electrons are taken to have one mean free path λ, which isn't calculated. Correlations that make electrons heavier are left out."], "caution": "Some of these results are doubtful; see the notes after them.", "values": {"plasma_frequency_eV": 2.28, "rms_fermi_velocity_1e5_m_per_s": 5.12, "resistivity_times_mean_free_path_1e-16_ohm_m2": 50.4, "lowest_plasma_frequency_eV": 0.34, "highest_plasma_frequency_eV": 3.79, "resistivity_times_mean_free_path_along_best_axis_1e-16_ohm_m2": 18.6, "resistivity_times_mean_free_path_along_worst_axis_1e-16_ohm_m2": null}, "structure": {"cell": {"a": 12.154, "b": 3.301, "c": 9.996, "beta": 117.13}, "sites": [["Ni", "2a", 0, 0, 0], ["Nb", "4i", 0.3268, 0, 0.7221], ["Se", "4i", 0.3461, 0, 0.4598], ["S", "4i", 0.0048, 0, 0.2227], ["S", "4i", 0.2021, 0, 0.1134]], "relaxed_in": "r²SCAN+rVV10", "starting_structure": "a calculated one from the Open Quantum Materials Database"}, "ground_state": {"method": "r²SCAN+rVV10", "program": "dft", "energy_above_hull_meV_per_atom": 35, "magnetic_order": "none"}, "notes_on_the_results": {"notes": ["The plasma frequency is 3.79 eV along b, 1.05 at 5° from the normal to the ab plane and 0.34 at 5° from a, with a root mean square of 2.28. On their own k-mesh, these sums have 0.15 states per eV and atom at the Fermi level.", "The resistivity times λ is 18.6 × 10⁻¹⁶ Ω m² along b, 199 at 5° from the normal to the ab plane and 1500 at 5° from a, with a harmonic mean of 50.4. A product of over 999 isn't given as a value, since it is only rough, and the k-mesh's noise can make it far too low.", "Its free electrons move almost only along one direction. Such a metal often opens a gap by a Peierls distortion, which needs a larger cell or less symmetry than the relaxation allows."]}, "run_times": {"this_property": ["r²SCAN+rVV10 single point with band energies, 5 runs (9 atoms, 288 k-points): from 11 s (bands at 125 k-points) to 23 s (bands at 908 k-points) on 16 vCPUs (AMD EPYC), summing to 75 s.", "BoltzTraP2, band interpolation and Boltzmann transport, 3 runs (9 atoms, 4 bands): from 3 s (125 irreducible k-points) to 5 s (908 irreducible k-points) on 4 vCPUs (AMD EPYC), summing to 12 s.", "Together these used 21 vCPU-minutes."]}}